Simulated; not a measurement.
{"formula": "RhPt2Zn", "space_group": "P4/mmm", "property": "relaxed structure and formation energy", "method": {"name": "r²SCAN", "program": "our DFT code", "known_error": "On alloys and other crystals with few anions or none in our tests, it missed measured formation enthalpies by 0.05 eV per atom and volumes by 1.5% on average. Its competing phases and elements may have used any of our builds. Put on one zero, their energies agreed within 0.13 meV per atom in nine of ten, but about one magnetic run in fifty ended in another state."}, "notes": ["A learned potential took the relaxation's first steps, and DFT finished it. No distortion of lower symmetry was looked for, except any that an order of spins or orbitals brings, so the crystal may be unstable against one.", "The values with spin–orbit coupling rest on a further run, with no atom moved. All the others leave it out. In our tests on six compounds, our DFT code and VASP differed by 0.01 eV per atom on average in the coupling's effect on the formation energy.", "The hull is built from a list of measured and predicted phases of these elements, in the same method. Most of those were relaxed by a learned potential and then loosely by DFT, which in a few left the potential's cell as it was.", "In our tests the cohesive energies of 22 transition metals missed by 0.4 eV per atom on average, and a compound carries its elements' errors in proportion.", "The states at the Fermi level are averaged over about 0.1 eV.", "The formation energy is relative to fcc Rh, fcc Pt and hcp Zn."], "values": {"formation_energy_eV_per_atom": -0.308, "energy_above_hull_meV_per_atom": 37, "cohesive_energy_eV_per_atom": 4.88, "band_gap_eV": 0.0, "states_at_fermi_level_per_eV_per_atom": 0.71, "unenhanced_sommerfeld_coefficient_mJ_per_K2_per_mol_of_atoms": 1.68, "density_g_per_cm3": 16.09, "volume_Å3_per_atom": 14.41, "magnetic_order": "none", "formation_energy_with_spin_orbit_eV_per_atom": -0.297, "band_gap_with_spin_orbit_eV": 0.0, "states_at_fermi_level_with_spin_orbit_per_eV_per_atom": 0.63, "dimensions_of_bonding": 3, "is_polar": false, "nearest_neighbours_Å": {"Pt–Pt": 2.71, "Rh–Zn": 2.71}, "neighbours": {"Rh": "4 Zn at 2.71 Å and 8 Pt at 2.74 Å [cuboctahedron]", "Pt": "4 Pt at 2.71 Å, 4 Rh at 2.74 Å and 4 Zn at 2.74 Å [cuboctahedron]", "Zn": "4 Rh at 2.71 Å and 8 Pt at 2.74 Å [cuboctahedron]"}, "shortest_distances_of_other_pairs_Å": {"Rh–Rh": 3.83, "Zn–Zn": 3.83}, "lowest_mixture_of_other_formulas": [{"formula": "Pt3Zn", "space_group": "Pm-3m", "share_of_atoms": 0.438, "formation_energy_eV_per_atom": -0.364, "structure_is_from": "the Materials Project"}, {"formula": "Rh8Pt", "space_group": "I4/mmm", "share_of_atoms": 0.281, "formation_energy_eV_per_atom": -0.012, "structure_is_from": "Alexandria"}, {"formula": "PtZn", "space_group": "P4/mmm", "share_of_atoms": 0.281, "formation_energy_eV_per_atom": -0.632, "structure_is_from": "the Materials Project"}], "energy_above_that_mixture_meV_per_atom": 33}, "structure": {"cell": {"a": 3.83, "c": 3.928}, "sites": [["Rh", "1a", 0, 0, 0], ["Pt", "2e", 0, 0.5, 0.5], ["Zn", "1c", 0.5, 0.5, 0]], "relaxed_in": "r²SCAN", "before_relaxation": {"source": "a calculated one from the Alexandria database", "space_group": "P4/mmm", "cell": {"a": 3.861, "c": 3.977}, "sites": [["Rh", "1a", 0, 0, 0], ["Pt", "2e", 0, 0.5, 0.5], ["Zn", "1c", 0.5, 0.5, 0]]}}, "notes_on_the_results": {"notes": ["The crystal lies 37 meV per atom above another structure of this formula, one from Alexandria in space group Cmmm. That structure has a formation energy of −0.345 eV per atom and 14.4 Å³ per atom, and is listed with 4 atoms in its primitive cell. On its own mesh of k-points, that structure's gap is zero in r²SCAN.", "No lower state came from starting with parallel or opposed spins."]}, "run_times": {"relaxation_and_ground_state": ["The learned potential PET-MAD, first guess at the structure, which DFT may not use (4 atoms): 13 s on 4 vCPUs (Intel Xeon).", "Our DFT code, r²SCAN single point, 11 runs: from 4 s (4 atoms, 150 k-points, spin-polarised) to 23 s (8 atoms, 384 k-points, spin-polarised, light settings) on 4 vCPUs, summing to 1.9 min.", "Our DFT code, r²SCAN relaxation (4 atoms, 640 k-points, 5 steps): 14 s on 4 vCPUs (Intel Xeon).", "Our DFT code, r²SCAN relaxation (4 atoms, 3,456 k-points, 6 steps): 15 s on 16 vCPUs (AMD EPYC).", "Our DFT code, r²SCAN single point with band energies (4 atoms, 700 k-points, bands at 333 k-points): 10 s on 4 vCPUs (AMD EPYC).", "Our DFT code, r²SCAN single point with density of states (4 atoms, 2,662 k-points): 19 s on 4 vCPUs (AMD EPYC).", "Our DFT code, r²SCAN+SOC single point with density of states (4 atoms, 2,662 k-points): 21 s on 16 vCPUs (AMD EPYC).", "Together these used 21 vCPU-minutes."]}}